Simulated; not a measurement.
{"formula": "Mg2Cr3VS8", "space_group": "R-3m", "property": "band gap", "method": {"name": "HSE06, without phonons or spin–orbit coupling", "program": "dft", "known_error": "In our tests on 44 magnetic insulators of 3d metals, HSE06 missed the measured gap, mostly an edge of absorption, by 0.7 eV on average, and was usually too wide."}, "notes": ["HSE06 can open a false gap in a magnetic chalcogenide, pnictide or intermetallic compound of V, Cr, Fe, Co or Ni that is really a metal, or make a real gap far too wide: in one of our tests three times the measured one.", "The remaining notes are on the crystal's structure and ground state.", "r²SCAN can choose the wrong magnetic order, or give one to a crystal that really has none."], "caution": "The crystal's structure or ground state is in some doubt; see the notes after the results.", "values": {"band_gap_eV": 2.04, "gap_type": "direct", "valence_top_at": "Γ", "conduction_bottom_at": "Γ", "least_direct_gap_eV": 2.04}, "structure": {"cell": {"a": 7.219, "c": 17.659}, "sites": [["Mg", "6c", 0, 0, 0.3754], ["Cr", "9d", 0.5, 0, 0.5], ["V", "3a", 0, 0, 0], ["S", "6c", 0, 0, 0.2375], ["S", "18h", 0.1509, 0.8491, 0.0883]], "relaxed_in": "r²SCAN", "starting_structure": "a calculated one from the Materials Project"}, "ground_state": {"method": "r²SCAN", "program": "dft", "energy_above_hull_meV_per_atom": 19, "band_gap_eV": 0.35, "magnetic_order": "ferromagnetic", "kind_of_order_is_decided_in_this_method": false}, "notes_on_the_results": {"notes": ["Both edges belong to the majority spin.", "The remaining notes are on the crystal's structure and ground state.", "The magnetic order is undecided, since an order that lay near or below parallel spins in rougher runs has no final run on this structure.", "A distortion to a lower symmetry strains the crystal by up to 0.6% and shifts atoms by up to 0.02 Å, which is averaged out in the structure that is given."]}, "run_times": {"this_property": ["HSE06 single point with band energies (14 atoms, 3×3×3 k-mesh, bands at 5 k-points, spin-polarised): 78 s on 16 vCPUs (AMD EPYC)."]}}